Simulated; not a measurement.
{"formula": "Fe2Ge", "space_group": "I4/mmm", "property": "electric field gradients and quadrupole couplings", "method": {"name": "r²SCAN", "program": "dft", "known_error": "In our tests on 74 crystals, none a known magnet or with a U, 83 quadrupole couplings lay typically 10% from the measured ones, but small ones can be far off, and in four salts with nearly degenerate d orbitals Fe's Mössbauer splittings were mostly 1.6 to 3 times too large."}, "notes": ["The gradients are for atoms at rest. Vzz is the tensor's principal value of largest size. A coupling is the size of eQVzz/h, for the isotope's tabulated quadrupole moment Q (Stone, IAEA, INDC(NDS)-0833, 2021).", "The gradients are those of the magnetic state, whose order, uneven filling of the orbitals or slight distortion can give a site a gradient or an asymmetry that the structure's symmetry forbids. Where it makes a site's atoms differ, the largest is given. An NQR line leaves out the hyperfine field of that order, which would split it.", "The remaining notes are on the crystal's structure and ground state.", "r²SCAN puts the magnetic metals Cr, Fe and Co too low in energy beside many of their compounds, so one that has been made can seem unstable, most of all where that element is among its competing phases.", "r²SCAN can give a metal moments that are too large, or that the real one lacks, and can choose the wrong order."], "caution": "Some of these results are doubtful; see the notes after them.", "structure": {"cell": {"a": 3.133, "c": 7.755}, "sites": [["Fe", "4e", 0, 0, 0.3303], ["Ge", "2a", 0, 0, 0]], "relaxed_in": "r²SCAN", "starting_structure": "a calculated one from the Alexandria database"}, "values": {"sites": {"Fe": {"Vzz_1e21_V_per_m2": -3.17, "asymmetry": 0.0}, "Ge": {"Vzz_1e21_V_per_m2": -6.44, "asymmetry": 0.0, "Vzz_axis": "along c (towards a neighbouring Fe)", "isotope": "73Ge", "quadrupole_coupling_size_MHz": 30.5, "highest_NQR_line_MHz": 5.09}}}, "ground_state": {"method": "r²SCAN", "program": "dft", "energy_above_hull_meV_per_atom": 86, "magnetic_order": "ferromagnetic"}, "notes_on_the_results": {"notes": ["By Löwdin's projections, Ge's p orbital along the axis of Vzz holds 1.19 electrons, and the two across it 1.02 each on average. These counts move charge from anions to cations, so they compare only between sites with like neighbours, and to about 0.03 electron. In our tests an imbalance of under 0.2 electron followed the gradient poorly.", "At Fe, a coarser mesh of k-points may change the gradient by up to a quarter, or by 0.04 × 10²¹ V/m² where it is small."]}, "run_times": {"this_property": ["r²SCAN single point with electric field gradients, 2 runs (3 atoms, spin-polarised): 28 s (10,800 k-points) and 70 s (25,000 k-points) on 16 vCPUs (Intel Xeon).", "r²SCAN single point (3 atoms, 5,400 k-points, spin-polarised): 44 s on 4 vCPUs (AMD EPYC).", "Together these used 29 vCPU-minutes."]}}